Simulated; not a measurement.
{"formula": "Fe2AuCl6", "space_group": "C2", "property": "Bader charges", "method": {"name": "r²SCAN+U+rVV10 (U = 2.5 eV on Fe), with Bader's analysis of the density", "program": "our DFT code", "known_error": "In our tests on over 100 crystals, our DFT code's and VASP's mean charges of an element differed by 0.01 e in the median, and by about 0.3 e at most, in perchlorates, where our DFT code's match a calculation with all the electrons."}, "notes": ["Sites are numbered by element in the order of the structure's list, and are given only where an element's atoms differ by 0.05 e or more.", "A Bader charge is not an oxidation state: in a salt it's usually smaller, and in an alloy it also counts how the atoms share the space.", "Our own script averages the atoms' charges, and gives any maximum of the density on a bond between two like atoms of a non-metal or metalloid to those atoms.", "The values leave out spin–orbit coupling.", "The remaining notes are on the crystal's structure and ground state.", "In our tests on five chlorides and bromides, the gap in r²SCAN with a U was up to 1.5 eV too narrow.", "r²SCAN+U+rVV10 can choose the wrong magnetic order, or give one to a crystal that really has none.", "With a U, an order of the d orbitals can distort a crystal far more than it really does."], "caution": "The crystal's structure or ground state is in some doubt; see the notes after the results.", "values": {"mean_charges_e": {"Fe": 1.44, "Au": 0.42, "Cl": -0.55}, "charges_of_unlike_sites_e": {"Fe1": 1.57, "Fe2": 1.3, "Cl1": -0.62, "Cl2": -0.61, "Cl3": -0.61, "Cl4": -0.5, "Cl5": -0.5, "Cl6": -0.45}, "mean_basin_volumes_Å3": {"Fe": 12.4, "Au": 25.7, "Cl": 30.1}}, "structure": {"cell": {"a": 13.138, "b": 11.193, "c": 6.461, "beta": 101.48}, "sites": [["Fe", "4c", 0.1932, 0, 0.0559], ["Fe", "4c", 0.2181, 0.1813, 0.5524], ["Au", "2a", 0, 0.8207, 0], ["Au", "2b", 0, 0.35, 0.5], ["Cl", "4c", 0.112, 0.6672, 0.3457], ["Cl", "4c", 0.1301, 0.0162, 0.3565], ["Cl", "4c", 0.1333, 0.1588, 0.8546], ["Cl", "4c", 0.1401, 0.5058, 0.8651], ["Cl", "4c", 0.1447, 0.343, 0.353], ["Cl", "4c", 0.1457, 0.8372, 0.8507]], "relaxed_in": "r²SCAN+U+rVV10 (U = 2.5 eV on Fe)", "starting_structure": "a calculated one from the Alexandria database"}, "ground_state": {"method": "r²SCAN+U+rVV10", "program": "our DFT code", "energy_above_hull_meV_per_atom": 130, "magnetic_order": "ferrimagnetic", "kind_of_order_is_decided_in_this_method": false}, "notes_on_the_results": {"notes": ["The remaining notes are on the crystal's structure and ground state.", "The crystal's relaxation moved far from the starting structure.", "The crystal's relaxation began in space group C2/c with 18 atoms in the primitive cell, and didn't keep that symmetry.", "The magnetic order is undecided, since the lowest states are too close to rank with confidence.", "The gap depends on the order: in r²SCAN+U+rVV10 and on the same k-points, another state, with opposed spins and no net moment, has a gap that is 0.07 eV wider."]}, "run_times": {"this_property": ["Our DFT code, r²SCAN+U+rVV10 single point with Bader charges (18 atoms, 90 k-points, spin-polarised): 2.6 min on 16 vCPUs (Intel Xeon)."]}}